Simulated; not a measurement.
{"formula": "HfZrO4", "space_group": "P2_1", "property": "a dopant's or impurity's charge states, levels and formation energy", "of": {"defect": "As on Zr's site"}, "series": ["Guests on Zr's site in HfZrO4 (P2_1)", "As on Zr's site in different crystals"], "results": {"r²SCAN": {"method": {"name": "r²SCAN supercell at one k-point, searched from several starting structures in PBEsol, with more supplied afterwards, corrected for its size, and set against HSE06's band edges, with the energies of the states that are stable or nearly so from a larger supercell of 192 atoms", "program": "VASP 6.6.1 for the supercells and the alignment of the band edges, and our DFT code for the host's permittivities, gap in HSE06 and competing phases, with our own scripts for the search, the relaxations and the size correction", "known_error": "As it's run here, 16 levels of single donors were 0.12 eV from measured ones on average, or 39% of their mean depth. It gave no value for 4 more, which may be the harder ones. The tests of the method as it's run here weren't blind: the calculation, and our rules for which values count, were refined after results on those cases had been seen, though nothing was fitted to them. With earlier builds and no larger supercell, a blind test missed our pass mark on 20 donors, whose depths were 0.15 eV from measured ones on average (75% of the mean depth). Formation energies were checked only for 8 interstitial 3d metals in Si, and were 0.43 eV (16%) from measured ones on average, and mostly too low.", "formation_energies": "They are VASP's, all raised by 0.02 eV, which is our DFT code's difference from it on single points at a charge of −1, each with its own elements. That is because VASP's PAW files here are lighter."}, "values": {"host_band_gap_in_HSE06_eV": 5.71, "stable_charges": [1, -1, -3, -5], "further_charges_may_be_stable": true, "transition_levels": [{"charges": "+1/-1", "above_valence_band_eV": 2.42, "below_conduction_band_eV": 3.28}, {"charges": "-1/-3", "above_valence_band_eV": 4.57, "below_conduction_band_eV": 1.14}, {"charges": "-3/-5", "above_valence_band_eV": 4.98, "below_conduction_band_eV": 0.72}], "formation_energy_with_fermi_level_at_valence_band_top_eV": {"+1": -1.01, "0": 1.8, "-1": 3.84, "-2": 8.82, "-3": 12.97, "-4": 18.37, "-5": 22.94}, "formation_energy_with_fermi_level_in_mid_gap_eV": 0.98, "growth_for_these_energies": {"favours_the_defect": "most", "chemical_potentials_from_elements_at_0_K_eV": {"As": -0.76, "Zr": -8.04}, "in_equilibrium_with": ["the phases into which the crystal would decompose, in its place", "solid As₂O₃ from the Materials Project", "solid Hf₂O(AsO₄)₂ (structure by analogy)", "solid ZrO₂ from the Materials Project", "solid HfO₂ from the Materials Project"]}}, "bader_charges": {"method": "Bader's partition of r²SCAN's density in our DFT code, on VASP's structures and spins, in units of e. They are usually much smaller than formal charges.", "by_the_cell's_charge": {"+1": {"guest": 2.79, "atom_that_it_replaces": 2.69, "nearest_neighbours": [{"element": "O", "count": 6, "mean_charge": -1.29, "in_the_perfect_crystal": -1.36}]}, "−1": {"guest": 1.84, "atom_that_it_replaces": 2.69, "nearest_neighbours": [{"element": "O", "count": 3, "mean_charge": -1.32, "in_the_perfect_crystal": -1.35}]}, "−3": {"guest": 0.81, "atom_that_it_replaces": 2.69, "nearest_neighbours": [{"element": "O", "count": 2, "mean_charge": -1.31, "in_the_perfect_crystal": -1.35}]}, "−5": {"guest": -0.16, "atom_that_it_replaces": 2.69, "nearest_neighbours": [{"element": "O", "count": 3, "mean_charge": -1.3, "in_the_perfect_crystal": -1.35}]}}}, "second_code": {"method": "Our DFT code repeated the stable states in r²SCAN as single points on VASP's structures and spins, with its own PAW files and its own energies of the elements. It then searched each for a lower electronic state, with the spin free and the atoms held. The structures, the band edges, any change in a larger supercell and any hydrogen-like estimate are taken from the first calculation, so those aren't checked.", "levels_above_valence_band": {"(+1/−1)": {"VASP_eV": 2.42, "dft_eV": 2.46, "difference_as_percent_of_the_gap": 0.6}, "(−1/−3)": {"VASP_eV": 4.57, "dft_eV": 4.59, "difference_as_percent_of_the_gap": 0.4}, "(−3/−5)": {"VASP_eV": 4.98, "dft_eV": 4.98, "difference_as_percent_of_the_gap": 0.0}}, "formation_energy_from_the_elements_in_mid_gap": {"VASP_eV": 8.24, "dft_eV": 8.27, "difference_as_percent": 0.3}, "search_by_charge": {"+1": "It found no state more than 0.05 eV lower.", "−1": "It found no state more than 0.05 eV lower.", "−3": "It found no state more than 0.05 eV lower.", "−5": "It found no state more than 0.05 eV lower."}}, "g0w0": {"method": "Our DFT code ran G₀W₀ from r²SCAN, without spin–orbit coupling, on the host's own cell, with a k-mesh of 3×3×3, and on the defect's closed shells, with the supercell's 96 sites and one k-point. A closed shell's quasiparticle gives the level with the atoms held, and our own code corrects that for the cell's size, taking its charge as a point. VASP's energy of the relaxation that follows is added where an electron leaves, and subtracted where one arrives. A level that takes several electrons at once is the mean of its steps. These levels weren't converged in the cell's size or checked against measurements, and a d or f level can depend strongly on the functional from which G₀W₀ starts.", "host's_gap_eV": 6.01, "levels": {"(+1/−1)": {"r²SCAN's_level_as_percent_of_HSE06's_gap": 42, "G₀W₀'s_level_above_its_valence_band_eV": 2.51, "as_percent_of_its_gap": 42, "steps": [{"from_charge": 1, "to_charge": 0, "G₀W₀'s_level_with_the_atoms_held_eV": 5.11, "r²SCAN's_relaxation_energy_eV": 1.98, "change_in_a_larger_supercell_eV": -0.05}, {"from_charge": -1, "to_charge": 0, "G₀W₀'s_level_with_the_atoms_held_eV": 1.07, "r²SCAN's_relaxation_energy_eV": 0.89, "change_in_a_larger_supercell_eV": -0.03}]}}}}, "HSE06": {"method": {"name": "HSE06 supercell at one k-point, with the atoms relaxed from where r²SCAN left them after a search in PBEsol, and from the structures that were supplied afterwards, and corrected for its size, with r²SCAN's changes of energy in a larger supercell of 192 atoms", "program": "Our DFT code, after the semilocal runs in VASP 6.6.1, with our own scripts for the search, the relaxations and the size correction", "known_error": "As it's run here, 19 levels of single donors were 0.10 eV from measured ones on average, or 32% of their mean depth. It gave no value for 1 more, which may be the harder ones. The tests of the method as it's run here weren't blind: the calculation, and our rules for which values count, were refined after results on those cases had been seen, though nothing was fitted to them. With an earlier build of VASP, no larger supercell and the atoms held, a blind test missed our pass mark on 20 donors, whose depths were 0.13 eV from measured ones on average (59% of the mean depth)."}, "values": {"host_band_gap_eV": 5.74, "stable_charges": [1, -1, -3, -5], "further_charges_may_be_stable": true, "transition_levels": [{"charges": "+1/-1", "above_valence_band_eV": 2.54, "below_conduction_band_eV": 3.2}, {"charges": "-1/-3", "above_valence_band_eV": 4.7, "below_conduction_band_eV": 1.03}, {"charges": "-3/-5", "above_valence_band_eV": 5.06, "below_conduction_band_eV": 0.68}]}}, "DD-RSH-CAM": {"method": {"name": "DD-RSH-CAM supercell at one k-point, with the atoms relaxed from where r²SCAN left them after a search in PBEsol, and from the structures that were supplied afterwards, and corrected for its size, with r²SCAN's changes of energy in a larger supercell of 192 atoms", "program": "Our DFT code, after the semilocal runs in VASP 6.6.1, with our own scripts for the search, the relaxations and the size correction", "known_error": "As it's run here, 20 levels of single donors were 0.15 eV from measured ones on average, or 50% of their mean depth, and mostly too deep. The tests of the method as it's run here weren't blind: the calculation, and our rules for which values count, were refined after results on those cases had been seen, though nothing was fitted to them. With an earlier build of VASP, no larger supercell and the atoms held, a blind test missed our pass mark on 17 donors, whose depths were 0.19 eV from measured ones on average (79% of the mean depth)."}, "values": {"host_band_gap_eV": 6.72, "stable_charges": [1, -1, -3, -5], "further_charges_may_be_stable": true, "transition_levels": [{"charges": "+1/-1", "above_valence_band_eV": 3.26, "below_conduction_band_eV": 3.46}, {"charges": "-1/-3", "above_valence_band_eV": 5.38, "below_conduction_band_eV": 1.34}, {"charges": "-3/-5", "above_valence_band_eV": 5.72, "below_conduction_band_eV": 1.0}]}}}, "formation_energy_from_the_elements_in_mid_gap": {"about": "The guest comes from its element at 0 K, and any atom that it replaces returns to its own, so no compound limits their chemical potentials. The Fermi level is in the middle of HSE06's gap, and each method has its own lowest charge there. The elements have r²SCAN's structures and magnetic orders in each method, but for weak moments and moves worth under 0.05 eV, and any change that r²SCAN found in a larger supercell is added in each. Unless it's noted otherwise, the r²SCAN and rev-vdW-DF2 values are VASP's, shifted by our DFT code's difference from it on single points in r²SCAN. The HSE06 value comes from the same code and supercells as its levels, with no dispersion forces. The rev-vdW-DF2 value comes from single points in VASP on r²SCAN's structures and spins, at each charge within 0.5 eV of the lowest in r²SCAN. HSE06's and rev-vdW-DF2's formation energies haven't been checked against measurements. HSE06's value rests on elemental Zr, and a hybrid is poorly suited to a metal with partly filled d bands.", "r²SCAN": {"program": "VASP, shifted towards our DFT code", "charge": -1, "energy_eV": 8.27}, "HSE06": {"program": "our DFT code", "charge": -1, "energy_eV": 8.16, "by_charge_with_fermi_level_at_valence_band_top_eV": {"+1": 5.96, "−1": 11.03, "−3": 20.44, "−5": 30.55}}, "rev-vdW-DF2": {"program": "VASP, shifted towards our DFT code", "charge": -1, "energy_eV": 7.5}, "agreement": {"on_the_sign": "they agree", "spread_eV": 0.77, "spread_as_percent_of_the_mean_size": 10}}, "explaining_quantities": {"about": "These are for the first supercell, and the charges that came out stable, except those whose energy is only an estimate. Each functional relaxes from the last one's structure, and stops once it's predicted to gain under 8 meV more (16 in r²SCAN, after its first step), so distances may be a few hundredths of an Å off its own minimum, or still the last one's. One k-point can split bonds that should be equal, by as much as 6% for a soft centre in a narrow gap, and so a splitting of that size doesn't show a real distortion. A guest's move off its site may be false too. Orbitals are Kohn–Sham ones at the supercell's one k-point, which misses the band edges, and count from that functional's own valence-band top with no correction for the cell's charge, so they aren't transition levels. The nearest atoms needn't all be bonded.", "host_band_edges_on_r²SCAN's_structure_with_the_mean_potentials_aligned": {"r²SCAN": {"valence_band_top_eV": 0.0, "conduction_band_bottom_eV": 4.57}, "HSE06": {"valence_band_top_eV": -0.73, "conduction_band_bottom_eV": 4.98}}, "host_static_permittivity_in_r²SCAN_principal_values": [20.5, 24.6, 25.8], "r²SCAN": {"moments_and_shares": "within VASP's atomic spheres", "nearest_atoms_of_the_replaced_atom_Å": {"O": [2.04, 2.14, 2.14, 2.15, 2.17, 2.27, 2.27]}, "by_charge": {"+1": {"nearest_atoms_Å": {"O": [1.81, 1.84, 1.87, 1.89, 1.9, 2.05, 2.99]}, "guest_off_its_site_Å": 0.29, "largest_move_of_a_host_atom_Å": 0.48, "the_cell's_moment_μB": 0, "highest_filled_orbital": {"eV": -0.08, "percent_on_the_guest": 0}, "lowest_empty_orbital": {"eV": 3.69, "percent_on_the_guest": 28}}, "-1": {"nearest_atoms_Å": {"O": [1.86, 1.89, 1.93, 2.46, 2.46, 2.63, 2.76]}, "guest_off_its_site_Å": 0.36, "largest_move_of_a_host_atom_Å": 0.28, "the_cell's_moment_μB": 0, "highest_filled_orbital": {"eV": 0.9, "percent_on_the_guest": 26}, "lowest_empty_orbital": {"eV": 4.62, "percent_on_the_guest": 1}}, "-3": {"nearest_atoms_Å": {"O": [1.83, 1.91, 2.68, 2.76, 2.78, 2.91, 3.0]}, "guest_off_its_site_Å": 0.81, "largest_move_of_a_host_atom_Å": 1.05, "the_cell's_moment_μB": 0, "highest_filled_orbital": {"eV": 2.71, "percent_on_the_guest": 41}, "lowest_empty_orbital": {"eV": 4.61, "percent_on_the_guest": 1}}, "-5": {"nearest_atoms_Å": {"O": [2.05, 2.24, 2.47, 2.77], "Hf": [2.65, 2.76], "Zr": [2.87]}, "guest_off_its_site_Å": 1.09, "largest_move_of_a_host_atom_Å": 0.94, "the_cell's_moment_μB": 0, "highest_filled_orbital": {"eV": 2.64, "percent_on_the_guest": 35}, "lowest_empty_orbital": {"eV": 4.6, "percent_on_the_guest": 0}}}}, "HSE06": {"moments_and_shares": "Hirshfeld's and Voronoi's, in our DFT code", "nearest_atoms_of_the_replaced_atom_Å": {"O": [2.04, 2.13, 2.14, 2.15, 2.16, 2.25, 2.26]}, "by_charge": {"+1": {"nearest_atoms_Å": {"O": [1.8, 1.83, 1.85, 1.88, 1.88, 2.04, 3.0]}, "guest_off_its_site_Å": 0.28, "largest_move_of_a_host_atom_Å": 0.49, "the_cell's_moment_μB": 0, "highest_filled_orbital": {"eV": -0.09, "percent_on_the_guest": 0}, "lowest_empty_orbital": {"eV": 5.13, "percent_on_the_guest": 21}}, "-1": {"nearest_atoms_Å": {"O": [1.83, 1.85, 1.89, 2.5, 2.51, 2.67, 2.8]}, "guest_off_its_site_Å": 0.4, "largest_move_of_a_host_atom_Å": 0.31, "the_cell's_moment_μB": 0, "highest_filled_orbital": {"eV": 1.17, "percent_on_the_guest": 29}, "lowest_empty_orbital": {"eV": 5.81, "percent_on_the_guest": 1}}, "-3": {"nearest_atoms_Å": {"O": [1.83, 1.9, 2.68, 2.77, 2.79, 2.9], "Zr": [3.01]}, "guest_off_its_site_Å": 0.83, "largest_move_of_a_host_atom_Å": 1.07, "the_cell's_moment_μB": 0, "highest_filled_orbital": {"eV": 3.09, "percent_on_the_guest": 46}, "lowest_empty_orbital": {"eV": 5.77, "percent_on_the_guest": 4}}, "-5": {"nearest_atoms_Å": {"O": [2.05, 2.23, 2.49, 2.78], "Hf": [2.64, 2.76], "Zr": [2.86]}, "guest_off_its_site_Å": 1.1, "largest_move_of_a_host_atom_Å": 0.95, "the_cell's_moment_μB": 0, "highest_filled_orbital": {"eV": 3.0, "percent_on_the_guest": 42}, "lowest_empty_orbital": {"eV": 5.78, "percent_on_the_guest": 0}}}}, "DD-RSH-CAM": {"moments_and_shares": "Hirshfeld's and Voronoi's, in our DFT code", "nearest_atoms_of_the_replaced_atom_Å": {"O": [2.03, 2.12, 2.12, 2.13, 2.16, 2.25, 2.29]}, "by_charge": {"+1": {"nearest_atoms_Å": {"O": [1.78, 1.8, 1.82, 1.85, 1.87, 2.04, 3.04]}, "guest_off_its_site_Å": 0.27, "largest_move_of_a_host_atom_Å": 0.5, "the_cell's_moment_μB": 0, "highest_filled_orbital": {"eV": -0.08, "percent_on_the_guest": 0}, "lowest_empty_orbital": {"eV": 6.4, "percent_on_the_guest": 18}}, "-1": {"nearest_atoms_Å": {"O": [1.8, 1.82, 1.85, 2.56, 2.59, 2.7, 2.86]}, "guest_off_its_site_Å": 0.44, "largest_move_of_a_host_atom_Å": 0.35, "the_cell's_moment_μB": 0, "highest_filled_orbital": {"eV": 1.4, "percent_on_the_guest": 34}, "lowest_empty_orbital": {"eV": 6.8, "percent_on_the_guest": 1}}, "-3": {"nearest_atoms_Å": {"O": [1.8, 1.88, 2.69, 2.83, 2.85, 2.88], "Zr": [3.01]}, "guest_off_its_site_Å": 0.85, "largest_move_of_a_host_atom_Å": 1.09, "the_cell's_moment_μB": 0, "highest_filled_orbital": {"eV": 3.42, "percent_on_the_guest": 47}, "lowest_empty_orbital": {"eV": 6.76, "percent_on_the_guest": 4}}, "-5": {"nearest_atoms_Å": {"O": [2.07, 2.19, 2.52, 2.79], "Hf": [2.66, 2.77], "Zr": [2.87]}, "guest_off_its_site_Å": 1.09, "largest_move_of_a_host_atom_Å": 0.95, "the_cell's_moment_μB": 0, "highest_filled_orbital": {"eV": 3.34, "percent_on_the_guest": 44}, "lowest_empty_orbital": {"eV": 6.78, "percent_on_the_guest": 0}}}}}, "structure": {"host": {"relaxed_in": "r²SCAN", "relaxed_by": "our DFT code", "cell": {"a": 5.051, "b": 5.078, "c": 5.266, "beta": 90.03}, "sites": [["Hf", "2a", 0.2324, 0, 0.032], ["Zr", "2a", 0.234, 0.501, 0.4687], ["O", "2a", 0.0368, 0.2497, 0.7328], ["O", "2a", 0.0386, 0.7501, 0.7708], ["O", "2a", 0.428, 0.1385, 0.3663], ["O", "2a", 0.4337, 0.6431, 0.1328]], "starting_structure": "an ordered model of a disordered alloy, made by putting other elements into a structure from the Materials Project or the Crystallography Open Database and relaxing it with the learned potential PET-OMat"}, "defect_in_r²SCAN": {"supercell_vectors_Å": [[-0.005, 0.0, 10.532], [10.099, 0.0, 5.265], [-0.002, 10.155, 5.266]], "the_16_nearest_atoms_from_the_guest_by_charge_Å": {"+1": [["O", 1.29, 0.77, 1.01], ["O", 0.86, -1.59, -0.33], ["O", -1.18, 1.36, -0.49], ["O", 0.86, 0.73, -1.52], ["O", -1.01, -0.85, 1.36], ["O", -1.37, -1.03, -1.12], ["O", -1.37, 1.61, 2.11], ["Hf", -0.11, -2.4, -2.16], ["O", 1.58, -1.69, 2.29], ["Hf", -0.12, 2.66, -2.03], ["Zr", -2.45, -2.31, 0.5], ["O", 0.88, 3.43, -0.34], ["Hf", -2.56, 0.08, -2.47], ["Hf", 2.61, 0.12, -2.44], ["Zr", 2.61, -2.42, 0.53], ["Zr", -2.47, 2.67, 0.62]], "-1": [["O", 1.48, 0.65, 0.91], ["O", 0.69, -1.7, -0.44], ["O", 0.68, 0.76, -1.63], ["O", -1.35, -1.25, 1.63], ["O", -1.76, -1.26, -1.19], ["O", -1.88, 1.45, -1.13], ["O", -1.46, 1.44, 1.83], ["O", 1.36, -1.78, 2.22], ["Hf", -0.37, -2.46, -2.19], ["O", 0.63, 3.28, -0.42], ["Hf", -0.4, 2.6, -2.17], ["Zr", 2.4, -2.49, 0.48], ["Hf", 2.4, 0.04, -2.54], ["Zr", 2.36, 2.61, 0.43], ["Zr", -2.65, -2.42, 0.46], ["Hf", 2.36, 0.04, 2.76]], "-3": [["O", 1.02, 1.02, 1.13], ["O", 0.29, 1.03, -1.58], ["O", -0.13, -2.67, -0.2], ["O", -2.21, -1.19, -1.15], ["O", -1.84, -1.14, 1.74], ["O", 0.87, -1.61, 2.26], ["O", -2.32, 1.58, -1.07], ["Zr", 1.8, -2.38, 0.46], ["Hf", 1.93, 0.1, -2.37], ["O", -1.91, 1.56, 1.94], ["O", 2.93, 1.4, -0.82], ["Hf", -0.88, -2.47, -2.1], ["O", 2.99, -1.17, -1.1], ["O", 0.86, -1.7, -2.84], ["Zr", 1.95, 2.77, 0.52], ["Hf", 1.96, 0.18, 2.84]], "-5": [["O", 0.61, 1.7, -0.97], ["O", -0.17, -2.21, 0.3], ["O", 0.97, 1.45, 1.75], ["Hf", 1.81, 0.28, -1.91], ["Hf", -0.85, -2.07, -1.62], ["O", -2.49, -0.98, -0.71], ["Zr", 1.82, -2.03, 0.89], ["O", -1.86, -0.84, 2.16], ["O", -2.26, 1.88, -0.6], ["O", 0.95, -1.57, -2.53], ["O", 0.9, -1.33, 2.74], ["O", 3.03, -0.85, -0.67], ["O", 3.07, 1.71, -0.32], ["Hf", -0.79, 3.08, -1.61], ["O", -1.92, 1.88, 2.37], ["Zr", 1.83, 2.96, 0.9]]}}}, "notes": {"on all the methods": ["Charges from +1 to −5 were calculated, in a supercell of 96 atoms whose images lie 10.5 Å apart. There, at one mean-value k-point, away from Γ, VASP relaxed 44 defect structures with PBEsol, and then, with r²SCAN, the best at each charge that the defect held. A relaxation stops, often at its first step in the second functional, once it is predicted to gain under 4 meV more in the first or 8 meV in the second (16 after its first step), and that gain is counted. One that runs out of steps may have up to 50 meV left. The size correction (after Kumagai and Oba) uses a static permittivity of 20 to 26 by axis. Of the structures in PBEsol, 20 began from random distortions, at charges of +1, 0 and −1. Where PBEsol left other forms near the best there, the lowest few were relaxed in r²SCAN too. Last, three in PBEsol began from the best structure of a nearby charge. That stage found no clearly lower state that is counted. After all that, five more structures were supplied, since other runs of ours suggested a lower state or a further stable charge. At −3 and −5 there were two that we had relaxed from the same defect's structure in a like crystal. At −2, −4 and −5 there were three that we had relaxed from the structure that was supplied at the next charge. Each was relaxed in r²SCAN in the first supercell and, if it was sound there, in the larger one, which decides. At −2, −3, −4 and −5 it gave the only state that the defect holds by itself in r²SCAN. This study's search in PBEsol hadn't reached −2, −3, −4 and −5.", "Only the nearest neighbours are listed, so longer bonds may be left out.", "Every value leaves out spin–orbit coupling, which in r²SCAN narrows the host's gap by 0.03 eV (1%).", "The host was relaxed with its symmetry kept. On a coarser k-mesh that both codes took, VASP's gap with the supercell's PAW files differs from our DFT code's in HSE06 by −0.027 eV (−0.5%), and in DD-RSH-CAM by −0.045 eV (−0.7%). The conduction-band bottom is set by our DFT code's gap, so depths below it from VASP's cells would change by as much against VASP's own.", "DD-RSH-CAM's share of exact exchange comes from the electronic permittivity in r²SCAN, and wasn't made self-consistent. Fitted to the screening in the random-phase approximation on r²SCAN's bands, its inverse range is 1.51 Å⁻¹.", "The search can still miss a lower structure. In 91 settled defects of a random sample, twelve further random starting structures at each charge that they held lowered the least energy at some Fermi level by over 0.1 eV in 11, in r²SCAN's first supercell. The median of those falls was 0.4 eV (17% of the gap), and the largest 1.9 eV. Counting unstable charges too, 27 of 424 states fell by over 0.1 eV. This record's values include no such further random structures.", "To scale any error here, 0.1 eV is 1.8% of this crystal's gap in HSE06. The tests and other runs of ours that the methods' notes cite mostly used earlier builds of the programs."], "on r²SCAN": ["Aligned by the mean electrostatic potential, HSE06's valence-band top lies 0.73 eV below r²SCAN's, and its conduction-band bottom 0.41 eV above r²SCAN's, whose gap is 4.57 eV with the supercell's settings. Unless it is said below, a deep level stays put while those edges move, so its depth changes by that edge's shift.", "With r²SCAN, VASP also relaxed the states that are stable or nearly so in a larger supercell, of 192 atoms whose images lie 14.3 Å apart, and corrected them likewise. That changed their energies by +0.05 eV at +1, 0.00 eV at 0, −0.02 eV at −1, −0.02 eV at −2, −0.06 eV at −3, +0.03 eV at −4 and +0.01 eV at −5. The results include those changes, while the structures and the relaxation that follows a capture are the first cell's. Any other charge takes the change of the nearest one that was repeated. Counting from the valence-band top, the first cell alone gave (+1/−1) at 2.46 eV; (−1/−3) at 4.59 eV; (−3/−5) at 4.95 eV.", "The level (+1/−1) takes more than one electron at once (negative U), and there the charge 0 lies 0.39 eV higher. The level (−1/−3) takes more than one electron at once (negative U), and there the charge −2 lies 0.42 eV higher. The level (−3/−5) takes more than one electron at once (negative U), and there the charge −4 lies 0.41 eV higher.", "At a charge of +1, it has 6 O at 1.81 to 2.05 Å, where Zr had 7 O at 2.04 to 2.26 Å (of which 1 O is now 2.99 Å away), and lies 0.3 Å off the site. At a charge of −1, it has 3 O at 1.86 to 1.93 Å, where Zr had 7 O at 2.04 to 2.26 Å (of which 4 O are now 2.46 to 2.76 Å away), and lies 0.4 Å off the site. At a charge of −3, it has 2 O at 1.83 to 1.91 Å, where Zr had 7 O at 2.04 to 2.26 Å (of which 5 O are now 2.68 to 3.14 Å away), and lies 0.8 Å off the site, and one O atom has moved 1.1 Å away from the defect's site. At a charge of −5, it has 3 O at 2.05 to 2.47 Å, where Zr had 7 O at 2.04 to 2.26 Å (of which 4 O are now 2.77 to 3.58 Å away), and lies 1.1 Å off the site, and one O atom has moved 0.9 Å away from the defect's site.", "These energies put the crystal 19 meV per atom above its competing phases of other formulas, which is within the functional's error, so it is taken as level with them, which narrows the chemical potentials' range or fixes them.", "Of that relaxation, 0.29 eV is the correction for the cell's size, mostly for the ions' polarisation beyond it. The motion and its forces are only those within the cell. By the forces that set off that motion, the phonons' mean energy is 51 meV, and so the Huang–Rhys factor is 39. That makes the band 0.75 eV wide at half its height in the cold, and 0.86 eV at 300 K. The two states' parabolas cross 0.10 eV up, which is the classical barrier to capture without light. Any error in HSE06's gap passes into these energies. That isn't among the levels above, since the state at a charge of 0 misses being stable by 0.39 eV where it comes nearest. In that state, with one unpaired electron and 61% of the atoms' spin on one As and two O, it has 5 O at 1.81 to 2.24 Å, where Zr had 7 O at 2.04 to 2.26 Å (of which 2 O are now 2.52 to 2.80 Å away), and lies 0.4 Å off the site. Stiff modes rule the phonons' mean energy, so the Huang–Rhys factor is a lower bound. The electron is taken from its band's edge, though by this method it first traps itself in this crystal, by 0.38 eV, which would lower the zero-phonon line by as much. In our tests of an earlier version of this method in GaN, emission peaks were 0.15 to 0.9 eV too low, or 4 to 26% of its gap.", "At a charge of −5 the correction for the cell's size is 2.3 eV. It takes the charge as a point, and hasn't been tested here at so high a charge, so what rests on that state is less sure than usual. The study stops at a charge of −5, though the defect may have room for more electrons. So a level may be missing, and the formation energy too high where the Fermi level is high.", "O₂ is taken as no richer than at 1000 K and 1 bar, and all else is at 0 K. With the Fermi level less than 1.01 eV above the valence-band top, or less than 1.87 eV below the conduction-band bottom, its energy is below zero, so it would form until it had pushed the Fermi level back.", "The size correction reaches 2.3 eV in the first supercell, so the energy at a charge of −4 and −5 is less sure. HSE06 often makes so wide a gap too narrow, by a few tenths of an eV or, in the widest, by over 2 eV, so levels may lie further from one edge or both than is given, and one just inside the true gap may be missed. The edges' error also passes into the formation energies of charged states, and of those with a shallow or localised carrier.", "The chemical potentials rest on energies at 0 K in r²SCAN, by our DFT code, of the elements, the host and any competing phases, each relaxed within its symmetry and searched for lower magnetic states in small cells. Those phases were picked from lists of known and predicted crystals by earlier calculations and learned potentials' estimates, so one may have been missed. Unmeasured cells that seem to be only the host with a little of the guest weren't counted.", "The potentials depend on a compound of which our lists have no measured structure. If it isn't really so stable, the defect would usually cost less."], "on HSE06": ["Our DFT code then relaxed the perfect cell and nine of the defect's structures in HSE06, on the same lattice. The perfect cell's atoms moved by up to 0.02 Å, which gained 0.13 eV, and the defect's structures were given the same moves beforehand. The valence-band top and the gap of 5.74 eV are HSE06's by our DFT code for the crystal's own cell, whose atoms were relaxed likewise, but on a k-mesh and with its symmetry kept. That widened the gap by 0.03 eV.", "At each structure's end our DFT code searched for a lower electronic state, with the net spin free. The atoms were held in that search, so it can miss a state that is lower only once they have moved. For the states that count it found none more than 0.03 eV lower.", "Last, this hybrid relaxed the defect straight from each supplied structure. At −2, −3, −4 and −5 that gave the state that counts, whose gain on relaxing is from there.", "With r²SCAN, VASP also relaxed the states that are stable or nearly so in a larger supercell, of 192 atoms whose images lie 14.3 Å apart, and corrected them likewise. That changed their energies by +0.05 eV at +1, 0.00 eV at 0, −0.02 eV at −1, −0.02 eV at −2, −0.06 eV at −3, +0.03 eV at −4 and +0.01 eV at −5. HSE06 wasn't run in that cell, and its energies at those charges are given the same changes. Any other charge takes the change of the nearest one that was repeated.", "As the Fermi level rises through the gap, the defect's charge goes from +1 to −1, then −3, then −5. (+1/−1) lies 2.54 eV above the valence-band top and 3.20 eV below the conduction-band bottom. It takes more than one electron at once (negative U), and there the charge 0 lies 0.52 eV higher. (−1/−3) lies 4.70 eV above the valence-band top and 1.03 eV below the conduction-band bottom. It takes more than one electron at once (negative U), and there the charge −2 lies 0.50 eV higher. (−3/−5) lies 5.06 eV above the valence-band top and 0.68 eV below the conduction-band bottom. It takes more than one electron at once (negative U), and there the charge −4 lies 0.50 eV higher.", "Counting from the valence-band top, the study from r²SCAN's energies, in HSE06's gap of 5.71 eV on r²SCAN's structure, has (+1/−1) at 2.42 eV; (−1/−3) at 4.57 eV; (−3/−5) at 4.98 eV.", "At a charge of +1, it has 6 O at 1.80 to 2.04 Å, where Zr had 7 O at 2.03 to 2.26 Å (of which 1 O is now 3.00 Å away), and lies 0.3 Å off the site. At a charge of −1, it has 3 O at 1.83 to 1.89 Å, where Zr had 7 O at 2.03 to 2.26 Å (of which 4 O are now 2.50 to 2.80 Å away), and lies 0.4 Å off the site. At a charge of −3, it has 2 O at 1.83 to 1.90 Å, where Zr had 7 O at 2.03 to 2.26 Å (of which 5 O are now 2.68 to 3.16 Å away), and lies 0.8 Å off the site, and one O atom has moved 1.1 Å away from the defect's site. At a charge of −5, it has 3 O at 2.05 to 2.49 Å, where Zr had 7 O at 2.03 to 2.26 Å (of which 4 O are now 2.78 to 3.60 Å away), and lies 1.1 Å off the site, and one O atom has moved 0.9 Å away from the defect's site.", "The defect's own relaxation in HSE06 gained 0.02 eV at +1, 0.02 eV at 0, 0.04 eV at −1, 0.02 eV at −2, 0.02 eV at −3, 0.03 eV at −4 and 0.03 eV at −5.", "The following capture's numbers are only for information, and aren't settled, since one of its two states isn't counted as stable. At a charge of −3 the defect can capture a hole from the valence-band top, which frees 4.21 eV. The atoms then move, by 3.4 amu^½ Å in mass-weighted distance, and give 1.05 eV to phonons, so the emission peaks at 3.15 eV. Of that relaxation, 0.31 eV is the correction for the cell's size, mostly for the ions' polarisation beyond it. The motion and its forces are only those within the cell. By the forces that set off that motion, the phonons' mean energy is 58 meV, and so the Huang–Rhys factor is 18. That makes the band 0.58 eV wide at half its height in the cold, and 0.65 eV at 300 K. The two states' parabolas cross 2.4 eV up, which is the classical barrier to capture without light. Any error in HSE06's gap passes into these energies. This capture is at the level (−2/−3), 4.21 eV above the valence-band top and 1.53 eV below the conduction-band bottom. That isn't among the levels above, since the state at a charge of −2 misses being stable by 0.50 eV where it comes nearest. In that state, with one unpaired electron and 55% of the atoms' spin on one As, it has 2 O at 1.79 to 1.87 Å, where Zr had 7 O at 2.03 to 2.26 Å (of which 5 O are now 2.63 to 2.91 Å away), and lies 0.6 Å off the site, and one O atom has moved 1.0 Å away from the defect's site.", "At a charge of −5 the correction for the cell's size is 2.2 eV. It takes the charge as a point, and hasn't been tested here at so high a charge, so what rests on that state is less sure than usual. The study stops at a charge of −5, though the defect may have room for more electrons. So a level may be missing where the Fermi level is high.", "HSE06 often makes so wide a gap too narrow, by a few tenths of an eV or, in the widest, by over 2 eV, so levels may lie further from one edge or both than is given, and one just inside the true gap may be missed."], "on DD-RSH-CAM": ["Our DFT code then relaxed the perfect cell and nine of the defect's structures in DD-RSH-CAM, on the same lattice. The perfect cell's atoms moved by up to 0.06 Å, which gained 0.25 eV, and the defect's structures were given the same moves beforehand. The valence-band top and the gap of 6.72 eV are DD-RSH-CAM's by our DFT code for the crystal's own cell, whose atoms were relaxed likewise, but on a k-mesh and with its symmetry kept. That widened the gap by 0.06 eV. DD-RSH-CAM's share of exact exchange falls from 100% at short range to 20% at long range, which is the inverse of the crystal's electronic permittivity, and is half way between at 0.3 Å. Where a band edge is made of d levels whose shell isn't full, DD-RSH-CAM's gap can be far too wide: by 1 to 3 eV in the monoxides from MnO to NiO (Liu et al., 2020, J. Phys.: Condens. Matter 32, 015502). In our tests it is 0.7 eV too wide in TiO₂, whose shell is empty, and in LiCoO₂, whose cobalt has no moment, it is 6.5 eV where HSE06 gives 4.2.", "At each structure's end our DFT code searched for a lower electronic state, with the net spin free. The atoms were held in that search, so it can miss a state that is lower only once they have moved. For the states that count it found none more than 0.03 eV lower.", "Last, this hybrid relaxed the defect straight from each supplied structure. At −2, −3, −4 and −5 that gave the state that counts, whose gain on relaxing is from there.", "With r²SCAN, VASP also relaxed the states that are stable or nearly so in a larger supercell, of 192 atoms whose images lie 14.3 Å apart, and corrected them likewise. That changed their energies by +0.05 eV at +1, 0.00 eV at 0, −0.02 eV at −1, −0.02 eV at −2, −0.06 eV at −3, +0.03 eV at −4 and +0.01 eV at −5. DD-RSH-CAM wasn't run in that cell, and its energies at those charges are given the same changes. Any other charge takes the change of the nearest one that was repeated.", "As the Fermi level rises through the gap, the defect's charge goes from +1 to −1, then −3, then −5. (+1/−1) lies 3.26 eV above the valence-band top and 3.46 eV below the conduction-band bottom. It takes more than one electron at once (negative U), and there the charge 0 lies 0.61 eV higher. (−1/−3) lies 5.38 eV above the valence-band top and 1.34 eV below the conduction-band bottom. It takes more than one electron at once (negative U), and there the charge −2 lies 0.58 eV higher. (−3/−5) lies 5.72 eV above the valence-band top and 1.00 eV below the conduction-band bottom. It takes more than one electron at once (negative U), and there the charge −4 lies 0.53 eV higher.", "Counting from the valence-band top, the study from r²SCAN's energies, in HSE06's gap of 5.7 eV, has (+1/−1) at 2.42 eV; (−1/−3) at 4.57 eV; (−3/−5) at 4.98 eV. That puts (+1/−1) 3.28 eV, (−1/−3) 1.14 eV and (−3/−5) 0.72 eV below HSE06's conduction-band bottom.", "At a charge of +1, it has 6 O at 1.78 to 2.04 Å, where Zr had 7 O at 2.03 to 2.29 Å (of which 1 O is now 3.04 Å away), and lies 0.3 Å off the site. At a charge of −1, it has 3 O at 1.80 to 1.85 Å, where Zr had 7 O at 2.03 to 2.29 Å (of which 4 O are now 2.56 to 2.86 Å away), and lies 0.4 Å off the site. At a charge of −3, it has 2 O at 1.80 to 1.88 Å, where Zr had 7 O at 2.03 to 2.29 Å (of which 5 O are now 2.69 to 3.20 Å away), and lies 0.8 Å off the site, and one O atom has moved 1.1 Å away from the defect's site. At a charge of −5, it has 2 O at 2.07 to 2.19 Å, where Zr had 7 O at 2.03 to 2.29 Å (of which 5 O are now 2.52 to 3.63 Å away), and lies 1.1 Å off the site, and one O atom has moved 1.0 Å away from the defect's site.", "The defect's own relaxation in DD-RSH-CAM gained 0.06 eV at +1, 0.03 eV at 0, 0.10 eV at −1, 0.07 eV at −2, 0.09 eV at −3, 0.08 eV at −4 and 0.09 eV at −5.", "At a charge of −5 the correction for the cell's size is 2.2 eV. It takes the charge as a point, and hasn't been tested here at so high a charge, so what rests on that state is less sure than usual. The study stops at a charge of −5, though the defect may have room for more electrons. So a level may be missing where the Fermi level is high."]}, "run_times": ["HSE06 single point, with a search for lower states, in our DFT code (96 atoms): 774 s on 8 vCPUs (AMD EPYC).", "HSE06 relaxation, with a search for lower states, in our DFT code, 5 runs (96 atoms): 505 to 2,684 s each on 8 vCPUs (AMD EPYC, Intel Xeon).", "HSE06 band edges of the host in our DFT code (12 atoms): 17 s on 16 vCPUs (AMD EPYC).", "HSE06 relaxation of the host's own cell in our DFT code (12 atoms): 60 s on 8 vCPUs (Intel Xeon).", "HSE06 band edges of the host in our DFT code (12 atoms): 54 s on 8 vCPUs (Intel Xeon).", "DD-RSH-CAM single point, with a search for lower states, in our DFT code (96 atoms): 1,252 s on 8 vCPUs (AMD EPYC).", "DD-RSH-CAM relaxation, with a search for lower states, in our DFT code, 5 runs (96 atoms): 1,147 to 9,833 s each on 8 vCPUs (AMD EPYC, Intel Xeon).", "DD-RSH-CAM band edges of the host in our DFT code (12 atoms): 31 s on 16 vCPUs (AMD EPYC).", "DD-RSH-CAM relaxation of the host's own cell in our DFT code (12 atoms): 119 s on 8 vCPUs (AMD EPYC).", "DD-RSH-CAM band edges of the host in our DFT code (12 atoms): 67 s on 8 vCPUs (AMD EPYC).", "HSE06 relaxation, with a search for lower states, in our DFT code, 5 runs (96 atoms): 25 to 50 s each on one H100.", "HSE06 single point, with a search for lower states, in our DFT code (96 atoms): 22 s on one H100.", "DD-RSH-CAM relaxation, with a search for lower states, in our DFT code, 5 runs (96 atoms): 39 to 60 s each on one H100.", "HSE06 single point of a reference in our DFT code, 2 runs (2 atoms): 41 to 57 s each on 8 vCPUs (AMD EPYC).", "r²SCAN single point, with a search for lower states, in our DFT code, 5 runs (96 atoms): 56 to 156 s each on 8 vCPUs (AMD EPYC, AMD EPYC 9755, Intel Xeon).", "r²SCAN single point of a reference in our DFT code, 2 runs (2 atoms): 6 to 8 s each on 8 vCPUs (AMD EPYC).", "G₀W₀ of the host in our DFT code (12 atoms): 27 s on 16 vCPUs (AMD EPYC).", "G₀W₀ of a doped supercell in our DFT code, 2 runs (96 atoms): 123 to 307 s each on 16 vCPUs (AMD EPYC, Intel Xeon)."]}